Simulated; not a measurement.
{"formula": "YbP", "space_group": "Fm-3m", "property": "the elastic constants, and the bulk, shear and Young's moduli", "method": {"name": "small strains, starting from the crystal as relaxed in RPBE", "program": "our DFT code", "run_in": "RPBE", "as_run": ["Our DFT code strained the relaxed crystal, in RPBE."], "in_general": "The cell is strained slightly along each independent direction, its atoms are relaxed, and the elastic constants are read from the stresses, in the ground state's own method and magnetic order. The moduli are Hill's means for a dense polycrystal at 0 K. They say how a perfect crystal gives at first, and nothing of when it yields or breaks. Our DFT code, VASP or ABINIT gives the forces and stresses, and our own scripts fit the constants to them. Outside our DFT code they also relax the atoms, and they correct VASP's stress for its cutoff."}, "notes": ["Our DFT code strained the relaxed crystal, in RPBE."], "values": {"bulk_modulus_in_GPa": 61, "shear_modulus_in_GPa": 36, "Young's_modulus_in_GPa": 90}, "structure": {"cell": {"a": 5.686}, "sites": [["Yb", "4a", 0, 0, 0], ["P", "4b", 0.5, 0.5, 0.5]], "relaxed_in": "RPBE", "starting_structure": "a calculated one from the Materials Project"}, "notes_on_the_results": {"notes": ["Elastic constants in GPa (atoms relaxed under strains of about 2%): C₁₁ = 147, C₁₂ = 17.5, C₄₄ = 23.8.", "A polycrystal, by Hill's mean: bulk modulus 60.5 GPa, shear modulus 36.0 GPa, Young's modulus 90.1 GPa, Poisson's ratio 0.25."]}, "run_times": {"this_calculation": ["Our DFT code, RPBE relaxation in a fixed cell for the elastic constants, 2 runs (2 atoms, 20×20×20 k-mesh, 1 step): 5 to 8 s each on 16 vCPUs (AMD EPYC)."]}}